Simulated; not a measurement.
{"formula": "Sc3ZrSn2", "space_group": "P-4m2", "property": "Bader charges", "method": {"name": "r²SCAN, with Bader's analysis of the density", "program": "our DFT code", "known_error": "In our tests on over 100 crystals, our DFT code's and VASP's mean charges of an element differed by 0.01 e in the median, and by about 0.3 e at most, in perchlorates, where our DFT code's match a calculation with all the electrons."}, "notes": ["Sites are numbered by element in the order of the structure's list, and are given only where an element's atoms differ by 0.05 e or more.", "A Bader charge is not an oxidation state: in a salt it's usually smaller, and in an alloy it also counts how the atoms share the space.", "Our own script averages the atoms' charges, and gives any maximum of the density on a bond between two like atoms of a non-metal or metalloid to those atoms.", "Electrons between the atoms, as in an electride, count as an atom's unless the density has a maximum there.", "The values leave out spin–orbit coupling.", "The remaining notes are on the crystal's structure and ground state.", "r²SCAN can give a metal moments that are too large, or that the real one lacks, and can choose the wrong order."], "values": {"mean_charges_e": {"Sc": 1.33, "Zr": 0.15, "Sn": -2.07}, "charges_of_unlike_sites_e": {"Sc1": 1.18, "Sc2": 1.41}, "mean_basin_volumes_Å3": {"Sc": 13.8, "Zr": 23.7, "Sn": 38.9}}, "structure": {"cell": {"a": 4.257, "c": 7.885}, "sites": [["Sc", "1a", 0, 0, 0], ["Sc", "2g", 0, 0.5, 0.3379], ["Zr", "1b", 0.5, 0.5, 0], ["Sn", "2g", 0, 0.5, 0.7186]], "relaxed_in": "r²SCAN", "starting_structure": "a calculated one from the Alexandria database"}, "ground_state": {"method": "r²SCAN", "program": "our DFT code", "energy_above_hull_meV_per_atom": 28, "magnetic_order": "antiferromagnetic"}, "run_times": {"this_property": ["Our DFT code, r²SCAN single point with Bader charges (12 atoms, 400 k-points, spin-polarised): 61 s on 16 vCPUs (AMD EPYC)."]}}